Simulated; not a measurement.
{"material": "AgMg(110) on CoSi(001) (FeSi structure)", "family": "metal films on silicides and a germanide", "design": {"metal": "AgMg(110)", "substrate": "CoSi(001)"}, "interface": "AgMg(110) on CoSi(001) (FeSi structure)", "metal_structure": "caesium chloride", "model": "A clean film on a clean face, at 0 K. It is strained to a common cell with at least six of its atoms to a layer, and never to a smaller one or a multiple of that, even where the two lattices match, so it usually meets the face at many different sites. The work of adhesion is the work to part them, or twice the metal's surface energy if that is less. The contact angle follows from it by the Young–Dupré equation.", "method": "r²SCAN+rVV10 with PAW at 450 eV, in the DFT code. The learned potential PET-MAD searched for the face's reconstruction and the film's placing, and DFT relaxed the lowest that it found, with the ceramic's lower half held and the film's outer layers rigid. There is no dipole correction. Each material's crystal and surface energy, and an insulator's band edges, were calculated once beforehand, and aren't among this design's timed runs.", "check_against_measurements": {"summary": "No measurement of wetting was found for these crystals, so the values are unchecked. On insulating oxides and halides, the same method's changes were 0.73 J/m² off, against 0.84 for predicting none.", "properties": {}}, "warnings": ["The film is perfectly ordered, and none of its elements is let gather at a face. Its contact angle is only formal."], "caution": "Some of these results are doubtful; see the notes after them.", "work_of_adhesion_J_per_m2": 2.18, "work_to_part_J_per_m2": 2.36, "work_to_part_before_sides_relax_J_per_m2": 2.54, "work_to_part_by_PET_MAD_J_per_m2": 2.04, "given_back_as_sides_relax_J_per_m2": {"film": 0.14, "ceramic": 0.04}, "contact_angle_degrees": 0, "metal_surface_energy_J_per_m2": 1.09, "ceramic_surface_energy_mean_of_both_faces_J_per_m2": 2.4, "first_layer_above_highest_ceramic_atom_angstrom": 2.11, "first_layer_to_nearest_ceramic_atom": {"Ag–Co": {"least_angstrom": 2.65, "mean_angstrom": 2.75, "film_atoms": 4, "film_atoms_near_the_least": 4, "near_means_within_angstrom": 0.35}, "Ag–Si": {"least_angstrom": 2.62, "mean_angstrom": 2.69, "film_atoms": 4, "film_atoms_near_the_least": 4, "near_means_within_angstrom": 0.35}, "Mg–Co": {"least_angstrom": 2.54, "mean_angstrom": 2.7, "film_atoms": 4, "film_atoms_near_the_least": 3, "near_means_within_angstrom": 0.35}, "Mg–Si": {"least_angstrom": 2.68, "mean_angstrom": 2.75, "film_atoms": 4, "film_atoms_near_the_least": 4, "near_means_within_angstrom": 0.35}}, "in_the_top_angstrom_of_a_cell_of_the_bare_face": "2 Si and 2 Co", "area_angstrom2": 57.4, "film_principal_strains": [-0.0018, -0.0589], "angle_as_laid_between_film_shortest_in_plane_bond_and_face_shortest_repeat_degrees": 36.9, "k_mesh": [6, 2, 1], "crystals": ["CoSi is indexed in P213, with a = 4.376 Å, as DFT relaxed it. It started from the Crystallography Open Database's entry 1010036, which PET-MAD relaxed first.", "AgMg is indexed in Pm-3m, with a = 3.288 Å, as DFT relaxed it. It started from the Crystallography Open Database's entry 1509456, which PET-MAD relaxed first."], "structure_relaxed_by_PET_MAD": {"cell_angstrom": [[4.376, 0.0, 0.0], [0.0, 13.127, 0.0], [0.0, 0.0, 27.549]], "elements": ["Co", "Co", "Co", "Si", "Si", "Si", "Si", "Si", "Si", "Co", "Co", "Co", "Co", "Co", "Co", "Si", "Si", "Si", "Si", "Si", "Si", "Co", "Co", "Co", "Co", "Co", "Co", "Si", "Si", "Si", "Si", "Si", "Si", "Co", "Co", "Co", "Co", "Co", "Co", "Si", "Si", "Si", "Si", "Si", "Si", "Co", "Co", "Co", "Mg", "Mg", "Mg", "Mg", "Ag", "Ag", "Ag", "Ag", "Mg", "Mg", "Mg", "Mg", "Ag", "Ag", "Ag", "Ag", "Mg", "Mg", "Mg", "Mg", "Ag", "Ag", "Ag", "Ag", "Mg", "Mg", "Mg", "Mg", "Ag", "Ag", "Ag", "Ag"], "positions_angstrom": [[3.882, 2.608, 5.547], [3.882, 6.984, 5.547], [3.882, 11.359, 5.547], [1.685, 1.8, 5.5], [1.685, 6.176, 5.5], [1.685, 10.552, 5.5], [3.946, 0.416, 6.126], [3.946, 4.792, 6.126], [3.946, 9.167, 6.126], [1.721, 3.952, 6.346], [1.721, 8.328, 6.346], [1.721, 12.703, 6.346], [2.627, 1.715, 7.622], [2.627, 6.091, 7.622], [2.627, 10.467, 7.622], [0.401, 2.591, 7.635], [0.401, 6.967, 7.635], [0.401, 11.342, 7.635], [2.598, 3.966, 8.458], [2.598, 8.342, 8.458], [2.598, 12.717, 8.458], [0.456, 0.456, 8.503], [0.456, 4.831, 8.503], [0.456, 9.207, 8.503], [3.909, 2.641, 9.764], [3.916, 7.032, 9.761], [3.906, 11.402, 9.773], [1.768, 1.764, 9.834], [1.77, 6.149, 9.826], [1.769, 10.516, 9.849], [3.961, 0.407, 10.659], [3.972, 4.781, 10.638], [3.99, 9.157, 10.67], [1.731, 3.898, 10.664], [1.745, 8.263, 10.686], [1.714, 12.645, 10.695], [2.635, 1.755, 11.963], [2.67, 6.122, 11.932], [2.664, 10.487, 11.968], [0.417, 2.596, 12.076], [0.444, 6.974, 12.148], [0.406, 11.354, 12.161], [2.61, 3.999, 12.809], [2.701, 8.31, 12.82], [2.628, 12.741, 12.808], [0.441, 0.438, 12.84], [0.452, 4.786, 12.788], [0.524, 9.167, 12.829], [3.745, 9.448, 15.091], [3.892, 12.577, 15.166], [3.908, 15.784, 14.724], [3.682, 19.203, 14.687], [1.621, 11.039, 14.599], [1.709, 14.174, 15.104], [1.571, 17.538, 15.21], [1.511, 20.878, 15.076], [1.565, 9.358, 17.377], [1.593, 12.597, 17.405], [1.584, 15.887, 17.398], [1.564, 19.204, 17.406], [3.756, 10.972, 17.423], [3.765, 14.289, 17.298], [3.753, 17.547, 17.224], [3.745, 20.807, 17.224], [3.76, 9.344, 19.724], [3.76, 12.625, 19.724], [3.76, 15.907, 19.724], [3.76, 19.189, 19.724], [1.572, 10.984, 19.724], [1.572, 14.266, 19.724], [1.572, 17.548, 19.724], [1.572, 20.83, 19.724], [1.572, 9.344, 22.049], [1.572, 12.625, 22.049], [1.572, 15.907, 22.049], [1.572, 19.189, 22.049], [3.76, 10.984, 22.049], [3.76, 14.266, 22.049], [3.76, 17.548, 22.049], [3.76, 20.83, 22.049]]}, "structure_relaxed_by_DFT": {"cell_angstrom": [[4.376, 0.0, 0.0], [0.0, 13.127, 0.0], [0.0, 0.0, 27.549]], "elements": ["Co", "Co", "Co", "Si", "Si", "Si", "Si", "Si", "Si", "Co", "Co", "Co", "Co", "Co", "Co", "Si", "Si", "Si", "Si", "Si", "Si", "Co", "Co", "Co", "Co", "Co", "Co", "Si", "Si", "Si", "Si", "Si", "Si", "Co", "Co", "Co", "Co", "Co", "Co", "Si", "Si", "Si", "Si", "Si", "Si", "Co", "Co", "Co", "Mg", "Mg", "Mg", "Mg", "Ag", "Ag", "Ag", "Ag", "Mg", "Mg", "Mg", "Mg", "Ag", "Ag", "Ag", "Ag", "Mg", "Mg", "Mg", "Mg", "Ag", "Ag", "Ag", "Ag", "Mg", "Mg", "Mg", "Mg", "Ag", "Ag", "Ag", "Ag"], "positions_angstrom": [[3.882, 2.608, 5.547], [3.882, 6.984, 5.547], [3.882, 11.359, 5.547], [1.685, 1.8, 5.5], [1.685, 6.176, 5.5], [1.685, 10.552, 5.5], [3.946, 0.416, 6.126], [3.946, 4.792, 6.126], [3.946, 9.167, 6.126], [1.721, 3.952, 6.346], [1.721, 8.328, 6.346], [1.721, 12.703, 6.346], [2.627, 1.715, 7.622], [2.627, 6.091, 7.622], [2.627, 10.467, 7.622], [0.401, 2.591, 7.635], [0.401, 6.967, 7.635], [0.401, 11.342, 7.635], [2.598, 3.966, 8.458], [2.598, 8.342, 8.458], [2.598, 12.717, 8.458], [0.456, 0.456, 8.503], [0.456, 4.831, 8.503], [0.456, 9.207, 8.503], [3.907, 2.634, 9.786], [3.92, 7.028, 9.78], [3.908, 11.397, 9.792], [1.763, 1.765, 9.849], [1.768, 6.151, 9.834], [1.765, 10.52, 9.86], [3.951, 0.406, 10.663], [3.968, 4.776, 10.643], [3.988, 9.159, 10.671], [1.735, 3.909, 10.671], [1.752, 8.275, 10.687], [1.713, 12.658, 10.69], [2.625, 1.76, 11.981], [2.672, 6.121, 11.937], [2.66, 10.49, 11.976], [0.407, 2.596, 12.076], [0.438, 6.972, 12.125], [0.403, 11.357, 12.162], [2.624, 3.999, 12.804], [2.719, 8.308, 12.805], [2.637, 12.731, 12.79], [0.441, 0.439, 12.831], [0.468, 4.792, 12.783], [0.543, 9.163, 12.814], [3.747, 9.442, 15.051], [3.906, 12.59, 15.142], [3.919, 15.789, 14.735], [3.685, 19.188, 14.683], [1.625, 11.045, 14.611], [1.739, 14.2, 15.055], [1.583, 17.527, 15.195], [1.513, 20.844, 15.05], [1.574, 9.35, 17.324], [1.604, 12.589, 17.348], [1.584, 15.882, 17.371], [1.567, 19.194, 17.376], [3.77, 10.967, 17.386], [3.762, 14.292, 17.3], [3.755, 17.536, 17.193], [3.754, 20.784, 17.189], [3.778, 9.336, 19.695], [3.778, 12.617, 19.695], [3.778, 15.899, 19.695], [3.778, 19.181, 19.695], [1.591, 10.976, 19.695], [1.591, 14.258, 19.695], [1.591, 17.54, 19.695], [1.591, 20.822, 19.695], [1.591, 9.336, 22.019], [1.591, 12.617, 22.019], [1.591, 15.899, 22.019], [1.591, 19.181, 22.019], [3.778, 10.976, 22.019], [3.778, 14.258, 22.019], [3.778, 17.54, 22.019], [3.778, 20.822, 22.019]]}, "work_of_adhesion_is_capped": "The calculated work to part is larger than the metal's own work of cohesion, so the work of adhesion is the latter. The work to part is the interface's, and a margin of under about 0.1 J/m² doesn't settle which would break first.", "notes_on_the_results": {"known_limit": "The work to part is the strained film's, while the metal's surface energy is the unstrained one. The contact angle, the cap on the work of adhesion and any interface energy therefore mix the two, and may be biased where the strain changes the film's area by over 5%, as it does in this cell. The size of that bias wasn't calculated. "}, "run_times": ["search of a film's placings with PET-MAD (80 atoms): 46 s on 16 vCPUs (AMD EPYC).", "r²SCAN+rVV10 relaxation of a slab, 5 runs (32 to 80 atoms): 37 to 348 s each on 16 vCPUs (AMD EPYC, Intel Xeon)."]}